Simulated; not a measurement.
{"series": "Wet etching by peracetic acid, as an oxidant, with 3 further water molecules: Si–H, with F or GeH₃ on the centre", "what_changes": "the number of GeH₃ groups on the centre", "about": "These values are gathered from the members' own records, and the series may have further members that aren't given here. A pair of members is compared in the methods that have both. The methods disagree on it if two put it in opposite orders, each by more than any stated margin, and it's otherwise too close to tell if one is within that margin. Signs are counted likewise. A percentage is null where the mean size is within the margin. Agreement between methods doesn't show that they're right.", "quantities": [{"quantity": "the free-energy barrier at 25 °C, in kJ/mol, as the largest rise from the separate reactants, their complex or an intermediate", "methods_and_checks": ["Each cluster is a free molecule, whose name gives the bond that breaks after a dash, or as atoms 1 and 2 of its SMILES, and one step's rate isn't a film's etch rate. The functionals' values are def2-TZVPD single points by PySCF 2.15.1, in SMD water unless another continuum is named, on B3LYP-D4's structures, which a learned potential proposed, and with B3LYP-D4's vibrations. Any CCSD(T) is Psi4 1.11's DLPNO, with MP2's correction to the basis limit and ωB97M-V's solvation. The separate reactants are the cluster alone, and the etchant with its waters, each at 1 mol/L but for water, which is pure. Every method's barrier is along the path whose top is the lowest found by ωB97M-V, though it may start from a minimum beside that path, and every method's highest free energy is on that same path, which needn't be the lowest by the other methods. These calculations missed their check against measurements. ωB97M-V's barriers are 13 kJ/mol (17%) off on average for molecules in water, and order 49 of 53 clearly different pairs rightly, but its differences are about as far off as the measured ones are large. Against films' etch rates it's 27 kJ/mol (30%) off for Si, Ge and their compounds, and 44 (54%) too low for metals' oxides. It orders only 24 of 35 clear pairs of films rightly, and wrongly makes nitride faster than silica in dilute HF, and Ge slower than Si in H₂O₂.", "In our oxidations by peroxides, ωB97M-V is on average 14 kJ/mol (about 12% of the barrier) above CCSD(T) at 100 highest saddles whose O–O is over 1.7 Å, by up to 49, but on average level with it at 292 shorter ones. So a barrier with a long O–O is probably too high, and its choice between two mechanisms with unlike O–O lengths is unreliable.", "The products' complex is the lowest oxidised form that was found, which may lie further steps beyond the last saddle."], "members": [{"member": "SiF₃–H", "note": "Oxidation in several steps. Its record lists a doubt.", "ωB97M-V": 74.2, "PBE0-D3(BJ)": 51.5, "r²SCAN-D4": 26.7, "LC-ωPBE-D3(BJ)": 91.8, "CCSD(T)": 68.2, "ωB97M-V in C-PCM": 85.4}, {"member": "Si(GeH₃)F₂–H", "note": "Oxidation in several steps.", "ωB97M-V": 75.5, "PBE0-D3(BJ)": 57.3, "r²SCAN-D4": 25.2, "LC-ωPBE-D3(BJ)": 89.5, "ωB97M-V in C-PCM": 90.1}, {"member": "Si(GeH₃)₂F–H", "note": "Oxidation in several steps.", "ωB97M-V": 92.2, "PBE0-D3(BJ)": 76.7, "r²SCAN-D4": 45.3, "LC-ωPBE-D3(BJ)": 106.5, "ωB97M-V in C-PCM": 97.0}, {"member": "Si(GeH₃)₃–H", "note": "Oxidation in one step. Its record lists a doubt.", "ωB97M-V": 141.2, "PBE0-D3(BJ)": 107.7, "r²SCAN-D4": 74.6, "LC-ωPBE-D3(BJ)": 160.1, "ωB97M-V in C-PCM": 157.2}], "agreement": {"margin": 4.0, "all methods": {"on_each_member's_sign": {"agree": 4, "disagree": 0}, "on_each_pair's_order": {"agree": 5, "disagree": 0, "too_close_to_tell": 1}}, "PBE0-D3(BJ) against ωB97M-V": {"on_each_member's_sign": {"agree": 4, "disagree": 0}, "on_each_pair's_order": {"agree": 5, "disagree": 0, "too_close_to_tell": 1}, "mean_difference": -22.5, "mean_absolute_difference_as_percent_of_the_mean_size": 23.5, "mean_absolute_difference_in_changes_between_members_as_percent_of_their_mean_size": 26.9}, "r²SCAN-D4 against ωB97M-V": {"on_each_member's_sign": {"agree": 4, "disagree": 0}, "on_each_pair's_order": {"agree": 5, "disagree": 0, "too_close_to_tell": 1}, "mean_difference": -52.8, "mean_absolute_difference_as_percent_of_the_mean_size": 55.2, "mean_absolute_difference_in_changes_between_members_as_percent_of_their_mean_size": 28.4}, "LC-ωPBE-D3(BJ) against ωB97M-V": {"on_each_member's_sign": {"agree": 4, "disagree": 0}, "on_each_pair's_order": {"agree": 5, "disagree": 0, "too_close_to_tell": 1}, "mean_difference": 16.2, "mean_absolute_difference_as_percent_of_the_mean_size": 16.9, "mean_absolute_difference_in_changes_between_members_as_percent_of_their_mean_size": 8.3}, "ωB97M-V in C-PCM against ωB97M-V": {"on_each_member's_sign": {"agree": 4, "disagree": 0}, "on_each_pair's_order": {"agree": 5, "disagree": 0, "too_close_to_tell": 1}, "mean_difference": 11.6, "mean_absolute_difference_as_percent_of_the_mean_size": 12.2, "mean_absolute_difference_in_changes_between_members_as_percent_of_their_mean_size": 17.0}}}, {"quantity": "the path's highest free energy above the separate reactants at 25 °C, in kJ/mol", "methods_and_checks": ["Each cluster is a free molecule, whose name gives the bond that breaks after a dash, or as atoms 1 and 2 of its SMILES, and one step's rate isn't a film's etch rate. The functionals' values are def2-TZVPD single points by PySCF 2.15.1, in SMD water unless another continuum is named, on B3LYP-D4's structures, which a learned potential proposed, and with B3LYP-D4's vibrations. Any CCSD(T) is Psi4 1.11's DLPNO, with MP2's correction to the basis limit and ωB97M-V's solvation. The separate reactants are the cluster alone, and the etchant with its waters, each at 1 mol/L but for water, which is pure. Every method's barrier is along the path whose top is the lowest found by ωB97M-V, though it may start from a minimum beside that path, and every method's highest free energy is on that same path, which needn't be the lowest by the other methods. These calculations missed their check against measurements. ωB97M-V's barriers are 13 kJ/mol (17%) off on average for molecules in water, and order 49 of 53 clearly different pairs rightly, but its differences are about as far off as the measured ones are large. Against films' etch rates it's 27 kJ/mol (30%) off for Si, Ge and their compounds, and 44 (54%) too low for metals' oxides. It orders only 24 of 35 clear pairs of films rightly, and wrongly makes nitride faster than silica in dilute HF, and Ge slower than Si in H₂O₂.", "In our oxidations by peroxides, ωB97M-V is on average 14 kJ/mol (about 12% of the barrier) above CCSD(T) at 100 highest saddles whose O–O is over 1.7 Å, by up to 49, but on average level with it at 292 shorter ones. So a barrier with a long O–O is probably too high, and its choice between two mechanisms with unlike O–O lengths is unreliable.", "The products' complex is the lowest oxidised form that was found, which may lie further steps beyond the last saddle."], "members": [{"member": "SiF₃–H", "ωB97M-V": 74.2, "PBE0-D3(BJ)": 51.5, "r²SCAN-D4": 26.7, "LC-ωPBE-D3(BJ)": 91.8, "CCSD(T)": 68.2, "ωB97M-V in C-PCM": 85.4}, {"member": "Si(GeH₃)F₂–H", "ωB97M-V": 75.5, "PBE0-D3(BJ)": 57.3, "r²SCAN-D4": 25.2, "LC-ωPBE-D3(BJ)": 89.5, "ωB97M-V in C-PCM": 90.1}, {"member": "Si(GeH₃)₂F–H", "ωB97M-V": 92.2, "PBE0-D3(BJ)": 76.7, "r²SCAN-D4": 45.3, "LC-ωPBE-D3(BJ)": 106.5, "ωB97M-V in C-PCM": 97.0}, {"member": "Si(GeH₃)₃–H", "ωB97M-V": 141.2, "PBE0-D3(BJ)": 107.7, "r²SCAN-D4": 74.6, "LC-ωPBE-D3(BJ)": 160.1, "ωB97M-V in C-PCM": 157.2}], "agreement": {"margin": 4.0, "all methods": {"on_each_member's_sign": {"agree": 4, "disagree": 0}, "on_each_pair's_order": {"agree": 5, "disagree": 0, "too_close_to_tell": 1}}, "PBE0-D3(BJ) against ωB97M-V": {"on_each_member's_sign": {"agree": 4, "disagree": 0}, "on_each_pair's_order": {"agree": 5, "disagree": 0, "too_close_to_tell": 1}, "mean_difference": -22.5, "mean_absolute_difference_as_percent_of_the_mean_size": 23.5, "mean_absolute_difference_in_changes_between_members_as_percent_of_their_mean_size": 26.9}, "r²SCAN-D4 against ωB97M-V": {"on_each_member's_sign": {"agree": 4, "disagree": 0}, "on_each_pair's_order": {"agree": 5, "disagree": 0, "too_close_to_tell": 1}, "mean_difference": -52.8, "mean_absolute_difference_as_percent_of_the_mean_size": 55.2, "mean_absolute_difference_in_changes_between_members_as_percent_of_their_mean_size": 28.4}, "LC-ωPBE-D3(BJ) against ωB97M-V": {"on_each_member's_sign": {"agree": 4, "disagree": 0}, "on_each_pair's_order": {"agree": 5, "disagree": 0, "too_close_to_tell": 1}, "mean_difference": 16.2, "mean_absolute_difference_as_percent_of_the_mean_size": 16.9, "mean_absolute_difference_in_changes_between_members_as_percent_of_their_mean_size": 8.3}, "ωB97M-V in C-PCM against ωB97M-V": {"on_each_member's_sign": {"agree": 4, "disagree": 0}, "on_each_pair's_order": {"agree": 5, "disagree": 0, "too_close_to_tell": 1}, "mean_difference": 11.6, "mean_absolute_difference_as_percent_of_the_mean_size": 12.2, "mean_absolute_difference_in_changes_between_members_as_percent_of_their_mean_size": 17.0}}}, {"quantity": "the free energy of the whole reaction with the neutral reagent, between separate molecules with no explicit water at 25 °C, in kJ/mol", "methods_and_checks": ["Each cluster is a free molecule, whose name gives the bond that breaks after a dash, or as atoms 1 and 2 of its SMILES, and one step's rate isn't a film's etch rate. The functionals' values are def2-TZVPD single points by PySCF 2.15.1, in SMD water unless another continuum is named, on B3LYP-D4's structures, which a learned potential proposed, and with B3LYP-D4's vibrations. Any CCSD(T) is Psi4 1.11's DLPNO, with MP2's correction to the basis limit and ωB97M-V's solvation. The separate reactants are the cluster alone, and the etchant with its waters, each at 1 mol/L but for water, which is pure.", "Against eight measured equilibria, ωB97M-V's net reactions are 28 kJ/mol (109%) too favourable for the four in which HF replaces a borate's OH, and 6 (47%) off on average for the rest."], "members": [{"member": "SiF₃–H", "ωB97M-V": -445.8, "PBE0-D3(BJ)": -438.4, "r²SCAN-D4": -436.2, "LC-ωPBE-D3(BJ)": -447.3, "CCSD(T)": -456.4, "ωB97M-V in C-PCM": -441.8}, {"member": "Si(GeH₃)F₂–H", "ωB97M-V": -455.9, "PBE0-D3(BJ)": -446.5, "r²SCAN-D4": -443.1, "LC-ωPBE-D3(BJ)": -457.2, "CCSD(T)": -464.3, "ωB97M-V in C-PCM": -451.6}, {"member": "Si(GeH₃)₂F–H", "ωB97M-V": -438.0, "PBE0-D3(BJ)": -428.2, "r²SCAN-D4": -424.7, "LC-ωPBE-D3(BJ)": -439.1, "CCSD(T)": -445.8, "ωB97M-V in C-PCM": -433.8}, {"member": "Si(GeH₃)₃–H", "ωB97M-V": -400.2, "PBE0-D3(BJ)": -391.2, "r²SCAN-D4": -386.9, "LC-ωPBE-D3(BJ)": -401.4, "CCSD(T)": -408.5, "ωB97M-V in C-PCM": -395.9}], "agreement": {"margin": 4.0, "all methods": {"on_each_member's_sign": {"agree": 4, "disagree": 0}, "on_each_pair's_order": {"agree": 6, "disagree": 0}}, "PBE0-D3(BJ) against ωB97M-V": {"on_each_member's_sign": {"agree": 4, "disagree": 0}, "on_each_pair's_order": {"agree": 6, "disagree": 0}, "mean_difference": 8.9, "mean_absolute_difference_as_percent_of_the_mean_size": 2.0, "mean_absolute_difference_in_changes_between_members_as_percent_of_their_mean_size": 4.3}, "r²SCAN-D4 against ωB97M-V": {"on_each_member's_sign": {"agree": 4, "disagree": 0}, "on_each_pair's_order": {"agree": 6, "disagree": 0}, "mean_difference": 12.2, "mean_absolute_difference_as_percent_of_the_mean_size": 2.8, "mean_absolute_difference_in_changes_between_members_as_percent_of_their_mean_size": 6.6}, "LC-ωPBE-D3(BJ) against ωB97M-V": {"on_each_member's_sign": {"agree": 4, "disagree": 0}, "on_each_pair's_order": {"agree": 6, "disagree": 0}, "mean_difference": -1.28, "mean_absolute_difference_as_percent_of_the_mean_size": 0.3, "mean_absolute_difference_in_changes_between_members_as_percent_of_their_mean_size": 0.7}, "CCSD(T) against ωB97M-V": {"on_each_member's_sign": {"agree": 4, "disagree": 0}, "on_each_pair's_order": {"agree": 6, "disagree": 0}, "mean_difference": -8.78, "mean_absolute_difference_as_percent_of_the_mean_size": 2.0, "mean_absolute_difference_in_changes_between_members_as_percent_of_their_mean_size": 4.9}, "ωB97M-V in C-PCM against ωB97M-V": {"on_each_member's_sign": {"agree": 4, "disagree": 0}, "on_each_pair's_order": {"agree": 6, "disagree": 0}, "mean_difference": 4.2, "mean_absolute_difference_as_percent_of_the_mean_size": 1.0, "mean_absolute_difference_in_changes_between_members_as_percent_of_their_mean_size": 0.6}}}]}